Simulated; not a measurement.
{"formula": "MnAlSi", "space_group": "I4mm", "property": "self-trapping of a carrier as a small polaron", "of": {"carrier": "hole"}, "method": {"name": "r²SCAN supercell at one k-point, searched from several distortions in PBEsol, with the carrier's self-interaction avoided by taking its energy from an orbital of the distorted, neutral cell and its forces from a run with a twentieth of it", "program": "VASP 6.6.1, with our DFT code for the permittivities", "known_error": "In 34 cases in oxides and halides, of which only three were free holes, it agreed with measurement on whether a carrier traps itself."}, "notes": ["A starting distortion around a single atom was calculated for Mn and Si, and for no other element.", "The remaining notes are on the crystal's structure and ground state.", "In an intermetallic compound, boride, carbide or silicide of a transition metal, the gap in r²SCAN can be too wide as well as too narrow."], "structure": {"cell": {"a": 2.998, "c": 7.925}, "sites": [["Mn", "2a", 0, 0, 0], ["Al", "2a", 0, 0, 0.3272], ["Si", "2a", 0, 0, 0.6419]], "relaxed_in": "r²SCAN", "starting_structure": "a calculated one from the Alexandria database"}, "values": {"trapping_energy_eV": 0.0}, "ground_state": {"method": "r²SCAN", "program": "our DFT code", "energy_above_hull_meV_per_atom": 30, "magnetic_order": "none"}, "notes_on_the_results": {"notes": ["The supercell has 60 atoms, and its images lie 9.5 Å apart. In that cell, at one mean-value k-point, away from Γ, VASP relaxed four starting distortions with PBEsol, in which none bound the hole, and then the likeliest of them with r²SCAN. In r²SCAN, at that k-point, the undistorted cell's highest filled orbital is 100% on Mn, counting only what lies within spheres about the atoms.", "No self-trapped hole was found. From the likeliest starting structure it spread too far to count as localised in both functionals, even when the forces that it exerts on the atoms were artificially increased. So the trapping energy is given as 0. A large polaron, wider than the cell, isn't ruled out.", "The remaining notes are on the crystal's structure and ground state.", "The crystal lies 30 meV per atom above another structure of this formula, one from our own calculations in space group P4/nmm."]}, "run_times": {"this_property": ["Our DFT code, r²SCAN single point (3 atoms, 243 k-points): 5 s on 4 vCPUs (AMD EPYC).", "Our DFT code, r²SCAN DFPT Γ-point phonons, permittivity and Born charges with their ground state (3 atoms, 800 k-points, further k-points of its own for the field's response): 6 s on 16 vCPUs (AMD EPYC)."]}}